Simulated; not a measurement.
{"formula": "BiSCl", "space_group": "Pnma", "property": "relaxed structure and formation energy", "method": {"name": "r²SCAN+rVV10", "program": "dft"}, "notes": ["The values with spin–orbit coupling rest on a further run, with no atom moved. All the others leave it out. In our tests on four compounds of Pb, formation energies lay 0.12 eV per atom below measured enthalpies on average without the coupling, and 0.03 below with it.", "The hull is built from a list of measured and predicted phases of these elements, in the same method. Most of those were relaxed by a learned potential and then loosely by DFT, which in a few left the potential's cell as it was.", "Without spin–orbit coupling, which lowers free atoms of Tl, Pb, Bi and Po, the cohesive energy is too high.", "A crystal with this formula and space group has been made, but this one began from another, predicted structure, and needn't have the same arrangement of atoms.", "The formation energy is relative to rhombohedral Bi, orthorhombic S₈ and Cl₂ molecules.", "Without spin–orbit coupling, the gap in r²SCAN+rVV10 of a compound of Pb, Bi or Po can be far wider than the real one, as it is in PbTe and Bi₂Te₃.", "With spin–orbit coupling a gap in r²SCAN+rVV10 is usually too narrow, so it needn't be nearer the real one than the gap without."], "caution": "Some of these results are doubtful; see the notes after them.", "values": {"formation_energy_eV_per_atom": -0.822, "energy_above_hull_meV_per_atom": 8, "cohesive_energy_eV_per_atom": 3.13, "band_gap_eV": 2.15, "gap_is_direct": false, "least_direct_gap_eV": 2.2, "density_g_per_cm3": 5.71, "volume_Å3_per_atom": 26.82, "magnetic_order": "none", "formation_energy_with_spin_orbit_eV_per_atom": -0.707, "band_gap_with_spin_orbit_eV": 1.45, "least_direct_gap_with_spin_orbit_eV": 1.48, "dimensions_of_bonding": 3, "is_polar": false, "nearest_neighbours_Å": {"Bi–S": 2.67, "Bi–Cl": 2.9}, "neighbours": {"Bi": "4 S (1 at 2.67, 2 at 2.72 and 1 at 3.31 Å) and 3 Cl (2 at 2.90 and 1 at 3.01 Å)", "S": "4 Bi (1 at 2.67, 2 at 2.72 and 1 at 3.31 Å)", "Cl": "3 Bi (2 at 2.90 and 1 at 3.01 Å)"}, "lowest_mixture_of_other_formulas": [{"formula": "Bi2S3", "space_group": "Pnma", "share_of_atoms": 0.556, "formation_energy_eV_per_atom": -0.454, "structure_is_from": "the Materials Project"}, {"formula": "BiCl3", "space_group": "Cmc2_1", "share_of_atoms": 0.444, "formation_energy_eV_per_atom": -1.23, "structure_is_from": "our own calculations"}], "energy_above_that_mixture_meV_per_atom": -23}, "measured": ["Measured: band gap 1.9 eV (powder).", "Measured: band gap 1.89 eV (experimental value quoted from Springer Materials).", "Measured: band gap 1.89 eV (SbSI type).", "Measured: density 6.04 g/cm³ (298 K, X-ray).", "Measured: formation enthalpy -207.5 kJ/mol, or -0.7169 eV/atom (powder, 298 K, decomposition pressure measurements).", "Measured: formation enthalpy -207.5 kJ/mol (powder, 298 K, decomposition pressure measurements).", "Measured: volume 25.33 Å³/atom (diffraction).", "Measured: volume 25.79 Å³/atom (diffraction)."], "structure": {"cell": {"a": 10.627, "b": 4.066, "c": 7.447}, "sites": [["Bi", "4c", 0.1464, 0.25, 0.1012], ["S", "4c", 0.3962, 0.25, 0.3662], ["Cl", "4c", 0.3823, 0.25, 0.8767]], "relaxed_in": "r²SCAN+rVV10", "before_relaxation": {"source": "a calculated one from the Open Quantum Materials Database", "space_group": "Pnma", "cell": {"a": 11.701, "b": 4.088, "c": 7.65}, "sites": [["Bi", "4c", 0.1368, 0.25, 0.0693], ["S", "4c", 0.4162, 0.25, 0.3478], ["Cl", "4c", 0.3487, 0.25, 0.8419]]}}, "notes_on_the_results": {"notes": ["DFT reaches this structure both by itself and after a learned potential has taken the relaxation's first steps. No distortion of lower symmetry was looked for, except any that an order of spins or orbitals brings, so the crystal may be unstable against one.", "The crystal's relaxation moved far from the starting structure.", "Through its 4 S and 3 Cl, Bi shares edges with 8 Bi, and corners with 2 Bi.", "The crystal lies 8 meV per atom above another structure of this formula, a measured one (COD 8103601) in space group Pnma too but with its atoms arranged differently. That structure has a formation energy of −0.831 eV per atom and 25.7 Å³ per atom, and is listed with 12 atoms in its primitive cell. On its own mesh of k-points, that structure's gap is 2.1 eV in r²SCAN+rVV10.", "The relaxed crystal is itself among the listed phases, one from OQMD.", "No moments survive from a start with parallel spins.", "The band gap is indirect, from a point near k = (0.5, 0.14, 0.5) to a point near k = (0.12, 0, 0.28). The least direct gap lies at a point near k = (0, 0, 0.18). Here k is in the reciprocal axes of the conventional cell."], "on_the_method": {"known_error": "On compounds with a large volume per atom in our tests, it missed measured formation enthalpies by 0.06 eV per atom and volumes by 1.7% on average. Its competing phases and elements may have used any of our builds. Put on one zero, their energies agreed within 0.13 meV per atom in nine of ten, but about one magnetic run in fifty ended in another state."}}, "run_times": {"relaxation_and_ground_state": ["The learned potential PET-MAD, first guess at the structure, which DFT may not use (12 atoms): 13 s on 4 vCPUs (AMD EPYC).", "r²SCAN+rVV10 single point, 3 runs (12 atoms): from 10 s (24 k-points) to 22 s (36 k-points, spin-polarised) on 4 vCPUs (Intel Xeon), summing to 52 s.", "r²SCAN+rVV10 relaxation, 2 runs (12 atoms): 4 s (120 k-points, 2 steps) and 8 s (36 k-points, 9 steps) on 16 vCPUs (AMD EPYC).", "r²SCAN+rVV10 relaxation, 2 runs (12 atoms): 16 s (24 k-points, 6 steps) and 23 s (16 k-points, 7 steps) on 4 vCPUs (Intel Xeon).", "r²SCAN+rVV10 single point with band energies (12 atoms, 36 k-points, bands at 67 k-points): 5 s on 16 vCPUs (AMD EPYC).", "r²SCAN+rVV10 single point with band energies, 2 runs (12 atoms, 36 k-points): 14 s (bands at 10 k-points) and 15 s (bands at 28 k-points) on 4 vCPUs (Intel Xeon).", "r²SCAN+rVV10+SOC single point with band energies, 2 runs (12 atoms, 24 k-points): 4 s (bands at 14 k-points) and 7 s (with a search for the band edges over many further k-points) on 16 vCPUs (AMD EPYC).", "Together these used 16 vCPU-minutes."]}}